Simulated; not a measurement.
{"formula": "TlAgTiF6", "space_group": "P3", "property": "orbital make-up of the electronic states", "method": {"name": "r²SCAN, with Löwdin's projections of the states", "program": "our DFT code", "known_error": "In our tests on 61 crystals, our DFT code and VASP agreed within 0.05 eV on a centre and 1 point on a share nine times in ten, but another choice of orbitals often changes a share by 10 to 60% of itself, and typically moves a centre by 0.1 eV, or by 0.3 for an early metal's d and 0.7 for a metal's p."}, "notes": ["Our DFT code projects the states on free atoms' orbitals, made orthogonal by Löwdin's method, and our own script averages over energy, so counts and shares are approximate.", "A shell's centre is the mean energy of the middle 80% of its filled states, over all its element's atoms, and its marks are the means around their 10% and 90% points. Its count includes its share of the bonds, so a formally empty shell has one too.", "What a shell has below the lowest energy that is counted, as in the 2s bands of N, O and F, is left out, so its count can be short.", "Energies are from the valence-band top, and states are counted down to −12 eV, or −17 for Tl 6s. A shell may have gaps between its marks, so its centre is a mean and needn't be a level. Weight in a distant band can pull a mark far out, and the centre too.", "The shares of the highest filled and the lowest empty state are means over any states that are degenerate with them. Those within 0.3 eV can differ, since a flatter band nearby can outweigh that state.", "The rest of the states lies in shells that aren't named, such as most elements' outer s, or in no orbital, as between the atoms. Most metals' empty p shells aren't projected on, so their neighbours' counts and shares take in part of that weight.", "These states are calculated without spin–orbit coupling, which would split Tl 6p.", "The remaining notes are on the crystal's structure and ground state.", "r²SCAN puts Cu's and Ag's filled d levels too high, so such a compound's gap is typically 1 to 2 eV too narrow, and can close.", "With spin–orbit coupling a gap in r²SCAN is usually too narrow, so it needn't be nearer the real one than the gap without."], "values": {"filled_shells": {"Tl 6s": {"electrons_per_atom": 1.9, "centre_eV": -1.59, "lower_mark_eV": -5.0, "upper_mark_eV": -0.5}, "Tl 6p": {"electrons_per_atom": 0.3, "centre_eV": -3.7, "lower_mark_eV": -4.8, "upper_mark_eV": -2.1}, "Ag 4d": {"electrons_per_atom": 10.0, "centre_eV": -0.32, "lower_mark_eV": -1.8, "upper_mark_eV": 0.0}, "Ti 3d": {"electrons_per_atom": 1.8, "centre_eV": -4.53, "lower_mark_eV": -5.0, "upper_mark_eV": -3.1}, "F 2p": {"electrons_per_atom": 5.6, "centre_eV": -3.37, "lower_mark_eV": -4.7, "upper_mark_eV": -2.1}}, "shares_within_0.3_eV_of_the_valence_band_top_percent": {"Ag 4d": 84, "F 2p": 14, "Tl 6s": 1, "the rest": 1}, "shares_within_0.3_eV_of_the_conduction_band_bottom_percent": {"Ti 3d": 81, "F 2p": 14, "Tl 6p": 1, "the rest": 4}, "shares_of_the_highest_filled_state_percent": {"Ag 4d": 79, "F 2p": 16, "Tl 6s": 4}, "shares_of_the_lowest_empty_state_percent": {"Ti 3d": 75, "F 2p": 9, "Tl 6p": 4, "the rest": 11}}, "structure": {"cell": {"a": 5.771, "c": 5.048}, "sites": [["Tl", "1a", 0, 0, 0], ["Ag", "1b", "1/3", "2/3", 0.4613], ["Ti", "1c", "2/3", "1/3", 0.6073], ["F", "3d", 0.3711, 0.2671, 0.3932], ["F", "3d", 0.4694, 0.0293, 0.8154]], "relaxed_in": "r²SCAN", "starting_structure": "a calculated one from the Alexandria database"}, "ground_state": {"method": "r²SCAN", "program": "our DFT code", "energy_above_hull_meV_per_atom": 26, "magnetic_order": "none"}, "notes_on_the_results": {"notes": ["The remaining notes are on the crystal's structure and ground state.", "The crystal's relaxation began in space group P1 with 9 atoms in the primitive cell, and ended within 0.03 Å of the higher symmetry of space group P3."]}, "run_times": {"this_property": ["Our DFT code, r²SCAN single point with density of states (9 atoms, 5×5×5 k-mesh, 11×11×11 k-mesh for the density of states): 76 s on 16 vCPUs (Intel Xeon)."]}}